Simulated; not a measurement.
{"formula": "CuMgPtO4", "space_group": "Imma", "property": "altermagnetism and spin splitting", "method": {"name": "r²SCAN+U (U = 3 eV on Cu)", "program": "dft", "known_error": "Its classing of a given order agreed with a second analysis for all 137 antiferromagnets in our tests, so it is as sure as the calculated order and structure."}, "notes": ["These values belong to the calculated collinear order, which may well not be the real one, and another order would have others.", "In the calculated order, spins are opposed in half of the Cu–Cu pairs at 2.89 Å. The real crystal's pattern can be another.", "The values leave out spin–orbit coupling.", "The remaining notes are on the crystal's structure and ground state.", "In our tests on ten oxides and oxychlorides of divalent Cu, the gap in r²SCAN with a U missed measured ones by 0.4 eV on average, and was from 1.0 too narrow to 0.4 too wide.", "r²SCAN+U can choose the wrong magnetic order, or give one to a crystal that really has none.", "Where Cu is beyond divalent, the gap and the moments can be false: r²SCAN with a U gave both to LaCuO₃, whose films are paramagnetic metals (Wang et al., arXiv:2504.07369, 2025)."], "structure": {"cell": {"a": 5.786, "b": 6.085, "c": 8.923}, "sites": [["Cu", "4c", 0.25, 0.25, 0.25], ["Mg", "4e", 0, 0.25, 0.6569], ["Pt", "4a", 0, 0, 0], ["O", "8h", 0, 0.0302, 0.226], ["O", "8i", 0.2272, 0.25, 0.9779]], "relaxed_in": "r²SCAN+U (U = 3 eV on Cu)", "starting_structure": "a calculated one from the Alexandria database"}, "values": {"is_altermagnet": false, "largest_spin_moment_within_a_sphere_μB": 0.69, "best_other_order_less_best_altermagnet_meV_per_magnetic_atom": -11}, "ground_state": {"method": "r²SCAN+U", "program": "dft", "energy_above_hull_meV_per_atom": 30, "magnetic_order": "antiferromagnetic"}, "notes_on_the_results": {"notes": ["It isn't an altermagnet, since a translation takes one spin's atoms to the other's, which makes the two spins' bands the same at every k-point. Of the orders that were searched, the best altermagnet lies 11 meV per Cu higher. That compares the best order of each sort on the structure and k-points of the search's rougher runs, and so leaves out what each gains by relaxing."]}}